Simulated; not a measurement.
{"series": "Os adatoms on θ-TaN(0001), with different endings", "what_changes": "the surface's ending", "about": "These values are gathered from the members' own records, and the series may have further members that aren't given here. A pair of members is compared in the methods that have both. The methods disagree on it if two put it in opposite orders, each by more than any stated margin, and it's otherwise too close to tell if one is within that margin. Signs are counted likewise. A percentage is null where the mean size is within the margin. Agreement between methods doesn't show that they're right.", "quantities": [{"quantity": "adsorption energy, in eV", "methods_and_checks": ["Plane-wave PAW in the DFT code. Sites and paths were searched on a learned potential that was corrected to each member's first method, and were converged in every semilocal one, while any hybrid's values are single points. An adsorption energy is from the clean slab and the free atom, and is negative where the atom binds. Against 26 measured adsorption energies of metal atoms, nearly all on metals, r²SCAN+rVV10's median error is 26% (0.53 eV; always guessing the measured median gives 15%), and it binds too strongly in 21. That misses our mark of 10%."], "members": [{"member": "bare θ-TaN(0001), ending in Ta", "note": "Its own record lists a doubt.", "rev-vdW-DF2": -8.538, "r²SCAN+rVV10": -8.321, "RPBE": -7.63}, {"member": "θ-TaN(0001), with a full layer of NH in the places of the next N", "note": "Its own record lists a doubt, and the adatom is only metastable on the surface. A rearranged structure has an adsorption energy of -6.74 eV in rev-vdW-DF2. Its lowest site has opened a bond of the surface's caps.", "rev-vdW-DF2": -4.675, "r²SCAN+rVV10": -4.406, "RPBE": -3.551}], "agreement": {"margin": 0.02, "all methods": {"on_each_member's_sign": {"agree": 2, "disagree": 0}, "on_each_pair's_order": {"agree": 1, "disagree": 0}}, "r²SCAN+rVV10 against rev-vdW-DF2": {"on_each_member's_sign": {"agree": 2, "disagree": 0}, "on_each_pair's_order": {"agree": 1, "disagree": 0}, "mean_difference": 0.243, "mean_absolute_difference_as_percent_of_the_mean_size": 3.7, "mean_absolute_difference_in_changes_between_members_as_percent_of_their_mean_size": 1.3}, "RPBE against rev-vdW-DF2": {"on_each_member's_sign": {"agree": 2, "disagree": 0}, "on_each_pair's_order": {"agree": 1, "disagree": 0}, "mean_difference": 1.02, "mean_absolute_difference_as_percent_of_the_mean_size": 15.4, "mean_absolute_difference_in_changes_between_members_as_percent_of_their_mean_size": 5.6}}}]}